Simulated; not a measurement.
{"reaction": "LaI3 → LaI2 + I", "what": "Loss of I from lanthanum triiodide as a radical, in the gas", "about": "Each species is calculated as one uncharged molecule in vacuum, in its lowest form found, whatever its form in a real solid, liquid or vapour. Molecules are chosen to fill series, and some have never been made.", "series": ["Loss of I from MI3 as a radical, in the gas", "Loss of X from LaX3 as a radical, in the gas", "Loss of I from LaIZ2 as a radical, in the gas", "Loss of I from LaIₙ as a radical, in the gas"], "method": {"program": "The DFT code, in Gaussian basis sets, with all electrons and scalar relativity (X2C).", "structures": "Shapes, conformers and spins were searched with the learned potential OrbMol-v2. The lowest few of each spin were then relaxed in PBE0-D3(BJ), which also gave the harmonic vibrations. That used x2c-TZVPPall on C and H, and the energies' basis on other atoms.", "energies": "Single points on those structures, each with a search for lower electronic states, in x2c-TZVPPall (quadruple zeta from K on) with added diffuse functions, and with no counterpoise correction. Open shells are unrestricted, and so is a singlet where that lowers it. Each species has the spin that is lowest in ωB97M-V, which is the main method. ωB97M(2) is a double hybrid. Its second-order term can fail badly for a partly filled d shell, above all in the first row.", "CCSD(T)": "On restricted Hartree–Fock orbitals, in x2c-TZVPPall, plus MP2's change on going to x2c-QZVPPall with added diffuse functions. Hf to Hg instead have cc-pwCVTZ-PP and cc-pwCVQZ-PP, with core potentials. The valence is correlated, with any shells just under it, and the rest is frozen. It isn't extrapolated to a complete basis.", "thermal_terms": "An ideal gas at 1 bar, of rigid rotors with PBE0-D3(BJ)'s unscaled harmonic vibrations. The entropy of modes under about 100 cm⁻¹ is damped by Grimme's formula. Only one conformer counts, so entropies and free energies of floppy molecules are rough. All the methods share these terms, and the spin–orbit shift.", "charges_and_bond_orders": "Intrinsic charges and spin populations come from the DFT code's own form of intrinsic atomic orbitals, and bond orders are Wiberg–Mayer indices in similar orbitals.", "spin_orbit_coupling": "Its shift is that of self-consistent two-component PBE0, in a triple-zeta basis with spin–orbit core potentials on heavy atoms. A light degenerate radical has its first-order lowering instead, and a free F, Cl or Br atom has its hydride's shift plus that lowering (an atom's from the DFT code's built-in PBE atom)."}, "check_against_measurements": "This reaction counts as unchecked, as the check had too few cases like it. On 30 measured transition metals' bond enthalpies (nearly all to F, Cl or methyl, and none of them to Zr or Hf), ωB97M-V is off by a mean of 18 kJ/mol (4.8%), and passes the marks that were set beforehand.", "check_of_the_search": "Of 139 random reactions that were searched again, with 2.5 times the effort and other random starts, 0 of 263 species and 2 of 32 saddles came out over 4 kJ/mol lower. The largest fall in a barrier was 41 kJ/mol (13%). The reaction enthalpies moved by a mean of 0.1 kJ/mol (0.04%). That leaves out 1 whose repeat hadn't ended.", "products_less_reactants": {"enthalpy_at_298_K_kJ_per_mol": {"ωB97M-V": 372.8, "PBE0-D3(BJ)": 372.8, "r²SCAN-D4": 372.5, "ωB97M(2)": 379.2, "CCSD(T)": 373.0}, "agreement": "The 5 values agree on its sign. They span 7 kJ/mol, or 2% of ωB97M-V's.", "its_parts_kJ_per_mol": {"ωB97M-V electronic energy": 405.8, "spin–orbit shift": -31.6, "PBE0-D3(BJ) zero-point energy": -1.3, "heating to 298 K": -0.1}, "PBE0-D3(BJ)_entropy_at_298_K_J_per_mol_K": 130, "ωB97M-V_Gibbs_energy_at_1_bar_kJ_per_mol": {"298 K": 334, "500 K": 306, "700 K": 277}, "D3(BJ)_dispersion's_part_of_PBE0's_value_kJ_per_mol": 4.1}, "the_broken_bond_in_PBE0-D3(BJ)": {"ligand": "I", "distances_Å": {"La–I": 2.948}, "bond_order": 1.1, "relaxed_force_constant_N_per_m": 118, "ligand's_intrinsic_charge_e": -0.32, "ligand's_Bader_charge_e": -0.64, "electronic_energy_to_part_the_unrelaxed_fragments_kJ_per_mol": 404, "their_relaxation_afterwards_kJ_per_mol": {"the rest": 0, "the ligand": 0}}, "ceilings_on_the_rate": {"method": "A rough ceiling, as no path was searched: the equilibrium constant, times the rate at which the two products would rejoin if every collision of hard spheres 5 Å across did so, and at most kT/h. A barrier to rejoining, a change of spin or the need to line up makes the real rate lower, perhaps by powers of ten. It's the forward rate alone, in the high-pressure limit, so a small molecule at a reactor's pressure can be far slower, and a surface far faster. The rates aren't checked against measurements, and an error of 10 kJ/mol changes one 8-fold at 300 °C. The methods share their entropies, whose error can be tenfold too, and isn't in the spread.", "200 °C": {"log10_of_the_rate_per_s": {"ωB97M-V": -24.6, "PBE0-D3(BJ)": -24.6, "r²SCAN-D4": -24.5, "ωB97M(2)": -25.3, "CCSD(T)": -24.6}, "spread_across_methods_in_powers_of_ten": 0.7, "in_ωB97M-V": {"set_by": "the products' parting", "ΔH_kJ_per_mol": 372, "log10_of_the_prefactor_of_exp(−ΔH/RT)_per_s": 16.5}}, "300 °C": {"log10_of_the_rate_per_s": {"ωB97M-V": -17.3, "PBE0-D3(BJ)": -17.3, "r²SCAN-D4": -17.3, "ωB97M(2)": -17.9, "CCSD(T)": -17.4}, "spread_across_methods_in_powers_of_ten": 0.6, "in_ωB97M-V": {"set_by": "the products' parting", "ΔH_kJ_per_mol": 372, "log10_of_the_prefactor_of_exp(−ΔH/RT)_per_s": 16.5}}, "400 °C": {"log10_of_the_rate_per_s": {"ωB97M-V": -12.3, "PBE0-D3(BJ)": -12.3, "r²SCAN-D4": -12.3, "ωB97M(2)": -12.8, "CCSD(T)": -12.3}, "spread_across_methods_in_powers_of_ten": 0.5, "in_ωB97M-V": {"set_by": "the products' parting", "ΔH_kJ_per_mol": 371, "log10_of_the_prefactor_of_exp(−ΔH/RT)_per_s": 16.5}}}, "species": [{"species": "LaI3", "name": "lanthanum triiodide", "formula": "I3La", "spin": "singlet", "starts_relaxed": {"by the learned potential": 16, "by DFT, until clearly higher": 3}, "in_PBE0-D3(BJ)": {"bonds_to_the_centre": [{"ligand": "I", "count": 3, "distances_Å": {"La–I": 2.948}, "bond_order": 1.1, "relaxed_force_constant_N_per_m": 118, "ligand's_intrinsic_charge_e": -0.32}], "angles_degrees": {"I–La–I": [120]}, "centre's_charge_e": {"intrinsic": 0.96, "Bader": 1.92}, "dipole_moment_D": 0.84, "highest_filled_level_eV": -7.72, "orbital_gap_eV": 4.89, "zero_point_energy_kJ_per_mol": 3.6, "entropy_at_298_K_J_per_mol_K": 403, "strongest_harmonic_infrared_bands_[cm⁻¹,km/mol]": [[198, 129]], "atoms_Å": "La 0.000 0.000 0.000; I 1.531 -1.721 -1.839; I 0.176 2.931 -0.253; I -1.333 -1.186 2.347"}}, {"species": "LaI2", "name": "lanthanum diiodide", "formula": "I2La", "spin": "doublet", "⟨S²⟩_in_ωB97M-V": 0.751, "starts_relaxed": {"by the learned potential": 8, "by DFT, until clearly higher": 4}, "in_PBE0-D3(BJ)": {"bonds_to_the_centre": [{"ligand": "I", "count": 2, "distances_Å": {"La–I": 2.928}, "bond_order": 1.17, "relaxed_force_constant_N_per_m": 118, "ligand's_intrinsic_charge_e": -0.3}], "angles_degrees": {"I–La–I": [117]}, "centre's_charge_e": {"intrinsic": 0.6, "Bader": 1.3}, "centre's_intrinsic_spin_population": 1.03, "dipole_moment_D": 5.31, "highest_filled_level_eV": -4.5, "orbital_gap_eV": 2.18, "zero_point_energy_kJ_per_mol": 2.3, "entropy_at_298_K_J_per_mol_K": 353, "strongest_harmonic_infrared_bands_[cm⁻¹,km/mol]": [[163, 14], [188, 49]], "atoms_Å": "La 0.000 0.000 0.000; I 2.459 -1.492 0.551; I -2.201 -1.451 -1.275"}}, {"species": "I", "name": "iodine atom", "formula": "I", "smiles": "[I]", "spin": "doublet", "⟨S²⟩_in_ωB97M-V": 0.753}], "run_times": ["search over shapes, conformers and spins, with the learned potential OrbMol-v2, 2 runs (3 to 4 atoms): 10 to 15 s each on 4 vCPUs (AMD EPYC).", "PBE0-D3(BJ) relaxations and vibrations, in the DFT code (4 atoms): 559 s on 8 vCPUs (AMD EPYC).", "single points in four functionals, with PBE0's charges and bond orders, in the DFT code (4 atoms): 131 s on 8 vCPUs (AMD EPYC).", "PBE0-D3(BJ) relaxations and vibrations, in the DFT code, 2 runs (1 to 3 atoms): 6 to 1,871 s each on 4 vCPUs (AMD EPYC).", "single points in four functionals, with PBE0's charges and bond orders, in the DFT code, 2 runs (1 to 3 atoms): 7 to 366 s each on 4 vCPUs (AMD EPYC).", "PBE0 single points without and with spin–orbit coupling, in the DFT code, 3 runs (1 to 4 atoms): 4 to 49 s each on 4 vCPUs (AMD EPYC).", "CCSD(T) in a triple-zeta basis, and MP2 in a quadruple-zeta one, in the DFT code, 2 runs (3 to 4 atoms): 76 to 179 s each on 16 vCPUs (AMD EPYC).", "CCSD(T) in a triple-zeta basis, and MP2 in a quadruple-zeta one, in the DFT code (1 atoms): 5 s on 4 vCPUs (AMD EPYC).", "PBE0-D3(BJ) single points of the two unrelaxed fragments, in the DFT code (3 atoms): 50 s on 4 vCPUs (AMD EPYC)."]}